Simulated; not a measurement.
{"formula": "C7H4N3OTl", "space_group": "P-1", "property": "band gap under pressure", "method": {"name": "r²SCAN+rVV10, from cells of slightly less and more volume with the shape and atoms relaxed, at 0 K", "program": "dft", "known_error": "In our tests of r²SCAN on nine mostly stiff crystals without moments, the gap's dE/d ln V was on average 1.0 eV from the measured one and its dE/dP 7 meV per GPa, though a soft crystal's error per GPa can be many times that."}, "notes": ["Its molecules, chains or layers are only weakly bound to one another, so the modulus, and any slope per GPa, is rough.", "The slopes leave out spin–orbit coupling, which can change them.", "The remaining notes are on the crystal's structure and ground state.", "The gap in r²SCAN+rVV10 is typically 20 to 30% too narrow, by our tests."], "caution": "Some of these results are doubtful; see the notes after them.", "values": {"gap_slope_with_pressure_meV_per_GPa": -132, "gap_slope_with_log_volume_eV": 2.01, "least_direct_gap_slope_with_log_volume_eV": 0.84, "hydrostatic_bulk_modulus_GPa": 15.2}, "structure": {"cell": {"a": 3.644, "b": 9.449, "c": 11.804, "alpha": 68.33, "beta": 87.68, "gamma": 79.98}, "sites": [["Tl", "2i", 0.1456, 0.45, 0.3653], ["C", "2i", 0.0368, 0.0442, 0.2408], ["C", "2i", 0.0692, 0.1288, 0.1168], ["C", "2i", 0.09, 0.7163, 0.9311], ["C", "2i", 0.1662, 0.8786, 0.6892], ["C", "2i", 0.2133, 0.8824, 0.2957], ["C", "2i", 0.2795, 0.6497, 0.8542], ["C", "2i", 0.4129, 0.8084, 0.2206], ["O", "2i", 0.3614, 0.6593, 0.4528], ["N", "2i", 0.1952, 0.804, 0.4132], ["N", "2i", 0.3187, 0.7299, 0.7354], ["N", "2i", 0.4207, 0.2548, 0.8378], ["H", "2i", 0.062, 0.6499, 0.0269], ["H", "2i", 0.2025, 0.9392, 0.5926], ["H", "2i", 0.2224, 0.0754, 0.0581], ["H", "2i", 0.4031, 0.5279, 0.8871]], "relaxed_in": "r²SCAN+rVV10", "starting_structure": "a measured one from the Crystallography Open Database"}, "ground_state": {"method": "r²SCAN+rVV10", "program": "dft", "energy_above_hull_meV_per_atom": 366, "band_gap_eV": 1.95, "band_gap_with_spin_orbit_eV": 1.92, "magnetic_order": "none"}, "notes_on_the_results": {"notes": ["With 2% less and more volume (steps of 0.02 in ln V), and the shape and atoms relaxed, the pressure changes by +0.33 and −0.28 GPa, which is a bulk modulus of 15.2 GPa. Each 1% of volume changes a by 0.53%, b by 0.16% and c by 0.35%, and the angles too.", "The r²SCAN+rVV10 gap changes by −39 meV when squeezed and by +42 meV when stretched, so dE/d ln V is 2.01 eV and dE/dP is −132.3 meV per GPa.", "The least direct gap changes by −16 meV when squeezed and by +18 meV when stretched, so its dE/d ln V is 0.84 eV and its dE/dP is −54.9 meV per GPa.", "A slope of under 1 eV in the volume is within the method's error, so even its sign is unsure."]}, "run_times": {"this_property": ["r²SCAN+rVV10 relaxation in a fixed cell, 11 runs (32 atoms, 120 k-points): from 19 s (1 step) to 75 s (10 steps) on 16 vCPUs (AMD EPYC), summing to 8.8 min.", "r²SCAN+rVV10 single point with band energies, 3 runs (32 atoms, 32 k-points, bands at 63 k-points): 13 to 17 s each on 16 vCPUs (AMD EPYC), summing to 43 s.", "Together these used 2.5 vCPU-hours."]}}